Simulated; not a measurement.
{"formula": "C11H12N2O2", "space_group": "P-1", "property": "refractive index and optical absorption", "method": {"name": "r²SCAN+rVV10 by independent particles, moved to HSE06's gap, without excitons, local fields, phonons or spin–orbit coupling", "program": "dft", "known_error": "In our tests on three crystals of molecules or rare-gas atoms the refractive index was 6 to 9% too high, partly because their relaxed cells are denser than the measured ones."}, "notes": ["Local fields, which are strong in a molecule or a molecular ion, would lower the index most along its bonds, and can halve the birefringence, though they hardly changed a carbonate's.", "The onsets rest on HSE06's gap, which is too narrow in such crystals, and leave out excitons, which lower a real edge and so take back much of that error, or reverse it. In our two tests, that gap lay 0.3 and 0.4 eV above the measured edge of absorption.", "Coordinates of k are in the reciprocal axes of the conventional cell.", "The remaining notes are on the crystal's structure and ground state.", "In a crystal of molecules, the gap in r²SCAN+rVV10 was typically 35 to 45% narrower than by G₀W₀ in our tests."], "values": {"refractive_index_at_long_wavelengths": 1.76, "electronic_permittivity": 3.1, "refractive_index_at_589_nm": 1.81, "refractive_index_at_589_nm_by_polarisation": {"at 48° from b": 1.56, "at 50° from c": 1.85, "at 44° from a": 1.98}, "birefringence_at_long_wavelengths": 0.366, "birefringence_at_589_nm": 0.418, "abbe_number": 23, "onset_of_direct_absorption_at_1_per_μm_eV": 4.48, "onset_above_band_gap_eV": 0.05, "onset_of_direct_absorption_at_10_per_μm_eV": 4.52, "direct_absorption_at_589_nm_per_μm": 0, "efficiency_of_an_ideal_solar_cell_0.5_μm_thick_by_direct_absorption_percent": 0.0}, "structure": {"cell": {"a": 5.756, "b": 7.845, "c": 10.973, "alpha": 71.1, "beta": 86.78, "gamma": 82.37}, "sites": [["C", "2i", 0.0166, 0.0521, 0.1593], ["C", "2i", 0.0167, 0.4698, 0.8054], ["C", "2i", 0.0779, 0.839, 0.4141], ["C", "2i", 0.0985, 0.1912, 0.6564], ["C", "2i", 0.1282, 0.0836, 0.7859], ["C", "2i", 0.1935, 0.077, 0.2301], ["C", "2i", 0.2256, 0.9697, 0.3582], ["C", "2i", 0.2533, 0.3298, 0.587], ["C", "2i", 0.2803, 0.4315, 0.7816], ["C", "2i", 0.3822, 0.248, 0.874], ["C", "2i", 0.4003, 0.5831, 0.7993], ["H", "2i", 0.0124, 0.8632, 0.9399], ["H", "2i", -0.011, 0.498, 0.8967], ["H", "2i", 0.0529, 0.41, 0.272], ["H", "2i", 0.0828, 0.6403, 0.1909], ["H", "2i", 0.0957, 0.7562, 0.5142], ["H", "2i", 0.3068, 0.1803, 0.1847], ["H", "2i", 0.3625, 0.99, 0.4141], ["H", "2i", 0.3234, 0.7128, 0.7334], ["H", "2i", 0.3622, -0.0214, 0.9355], ["H", "2i", 0.3767, 0.5866, 0.8977], ["H", "2i", 0.4133, 0.4351, 0.2221], ["H", "2i", 0.4647, 0.5077, 0.6024], ["O", "2i", 0.3042, 0.3528, 0.4716], ["O", "2i", 0.4691, 0.7647, 0.0456], ["N", "2i", 0.3021, 0.0981, 0.8653], ["N", "2i", 0.338, 0.4282, 0.6505]], "relaxed_in": "r²SCAN+rVV10", "starting_structure": "a measured one from the Crystallography Open Database"}, "ground_state": {"method": "r²SCAN+rVV10", "program": "dft", "energy_above_hull_meV_per_atom": 145, "magnetic_order": "none"}, "notes_on_the_results": {"notes": ["Every transition is moved up by 0.87 eV, which makes the least direct gap 4.48 eV, as in HSE06. The band gap in HSE06 is 4.43 eV, and without phonons nothing is absorbed between the two.", "The transition across r²SCAN+rVV10's least direct gap, at a point near k = (0.5, 0.13, 0.3), is weak: its Kane energy 2|p|²/m is 0.39 eV, as a mean over polarisations. The first transition at that point whose mean Kane energy is 1 eV or more lies 0.71 eV higher. But absorption is strong just above that gap, so the transition across the least direct gap doesn't describe the edge.", "Some polarisation reaches 1 per μm at 4.48 eV, and at 4.78 eV all of them do, a spread of 0.31 eV. The first polarisation lies at 23° from c and the last at 28° from b, 89° apart.", "Up to 11 eV, the mean ε₂, smoothed by 0.1 eV, has 6 peaks, of which the lowest in energy and the most prominent are 2.5 at 4.8 eV, 6.0 at 5.3 eV, 2.7 at 5.8 eV and 1.4 at 7.3 eV.", "The remaining notes are on the crystal's structure and ground state.", "Its volume ends 7% smaller than in the measured structure from which it began. The calculation leaves out thermal and zero-point expansion."]}, "run_times": {"this_property": ["HSE06 single point with band energies (54 atoms, 18 k-points, bands at 7 k-points): 51 s on 16 vCPUs (Intel Xeon).", "r²SCAN+rVV10 single point with independent-particle optics (54 atoms, 45 k-points, 198 bands, k·p interpolation between the k-points): 46 s on 16 vCPUs (Intel Xeon).", "r²SCAN+rVV10 single point with independent-particle optics (54 atoms, 45 k-points, 1 k-point for the optics, 78 empty bands): 29 s on 16 vCPUs (Intel Xeon).", "Together these used 34 vCPU-minutes."]}}